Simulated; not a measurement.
{"material": "amorphous Zr₅₈Bi₁₉Ti₁₆Hf₇ oxide", "nominal_atomic_percent": {"Bi": 6.54, "Hf": 2.41, "O": 65.58, "Ti": 5.51, "Zr": 19.97}, "how_its_cells_were_made": "The learned potential PET-MAD-S 1.6 cooled 6 melts of about 100 atoms (starting temperature 3500 to 4300 K) at 77 to 260 K/ps, with its pressure corrected to DFT's, to 45% of their starting temperature, and then to 300 K in a few ps. VASP, in r²SCAN+rVV10 without spin, then relaxed each glass's atoms and volume at 0 K. Springs kept the hot anions from pairing. So fast a quench leaves more disorder than a real glass has, and the composition may really crystallise or unmix.", "cell": "Number 1 of 6. One cell's values scatter about the glass's.", "atoms_in_the_cell": {"Bi": 6, "Hf": 2, "O": 65, "Ti": 6, "Zr": 20}, "structure": {"method": "A learned potential's quench, last relaxed in r²SCAN+rVV10 by our DFT code.", "cubic_cell_side_angstrom": 10.898, "positions_angstrom": {"Bi": [[3.83, 0.82, 7.55], [0.96, 9.84, 1.46], [9.77, 3.39, 3.32], [1.69, 6.3, 1.0], [9.93, 7.86, 6.92], [6.86, 6.91, 4.66]], "Hf": [[7.04, 1.39, 2.85], [5.1, 3.37, 9.81]], "O": [[7.17, 6.41, 6.67], [1.59, 3.68, 10.64], [4.77, 9.76, 0.05], [4.79, 5.75, 2.88], [3.37, 2.71, 3.22], [5.87, 4.91, 8.33], [5.88, 4.32, 5.46], [5.51, 1.73, 4.17], [1.0, 3.41, 2.86], [0.11, 7.7, 1.48], [2.59, 0.63, 10.1], [7.3, 10.63, 10.44], [3.29, 2.55, 6.19], [3.26, 4.67, 4.95], [8.86, 4.3, 5.51], [2.93, 6.34, 9.91], [5.95, 10.77, 7.57], [9.51, 5.02, 1.97], [4.73, 7.68, 5.08], [5.45, 0.36, 1.91], [7.12, 9.02, 5.36], [9.97, 10.16, 5.91], [8.89, 5.03, 7.9], [8.57, 2.36, 1.82], [3.64, 7.38, 1.19], [7.7, 10.35, 2.43], [3.4, 3.71, 8.66], [5.76, 2.63, 7.63], [5.64, 4.8, 0.26], [2.18, 6.79, 3.54], [7.07, 2.85, 10.13], [5.79, 7.37, 10.49], [0.61, 4.76, 5.11], [9.57, 3.5, 10.56], [5.12, 1.26, 9.66], [2.87, 9.56, 3.58], [1.26, 0.02, 6.96], [10.6, 10.16, 10.7], [1.92, 1.0, 4.4], [10.71, 10.04, 3.5], [4.05, 2.65, 0.53], [0.17, 3.81, 8.45], [10.74, 8.91, 8.48], [8.17, 8.48, 0.65], [0.4, 6.02, 7.2], [8.7, 10.82, 8.31], [4.07, 10.54, 5.64], [8.45, 2.31, 7.47], [0.27, 6.03, 10.02], [5.79, 8.29, 2.25], [6.47, 3.42, 2.43], [8.4, 7.91, 8.63], [2.87, 0.63, 1.77], [0.46, 1.63, 0.81], [2.99, 5.82, 7.2], [3.21, 9.47, 8.31], [8.3, 1.02, 4.38], [0.09, 2.54, 6.04], [7.23, 6.03, 1.86], [1.16, 8.17, 5.77], [5.29, 7.93, 8.11], [8.83, 7.84, 3.62], [8.2, 5.71, 10.35], [2.02, 8.82, 10.55], [0.16, 1.14, 8.91]], "Ti": [[5.57, 6.38, 1.2], [0.19, 2.51, 10.16], [9.72, 5.04, 9.56], [10.35, 4.3, 6.62], [6.51, 9.62, 1.11], [4.12, 0.62, 0.21]], "Zr": [[9.06, 7.07, 1.83], [4.25, 4.23, 6.83], [1.83, 5.12, 8.8], [6.8, 6.71, 8.76], [1.37, 10.15, 9.06], [1.88, 6.29, 5.5], [3.9, 8.22, 9.86], [10.1, 0.94, 7.14], [5.38, 9.16, 6.49], [3.86, 0.61, 3.65], [2.17, 2.55, 1.41], [3.85, 7.83, 3.21], [7.71, 4.06, 0.82], [8.76, 9.96, 4.18], [8.95, 9.48, 9.86], [7.34, 3.99, 6.94], [7.08, 1.11, 8.76], [1.19, 10.07, 5.07], [1.85, 3.03, 4.79], [4.97, 3.87, 3.68]]}}, "density": {"method": "The volume that VASP's r²SCAN+rVV10 gave after the learned potential's quench.", "known_error": "It was 4% from the measured density (root mean square) in 45 oxide glasses and dense films.", "g_per_cm3": 6.11}, "thermal_conductivity": {"method": "Calculated by the harmonic theory of Allen and Feldman, in r²SCAN+rVV10 without spin, by our plane-wave PAW DFT code. That relaxed the cell's atoms again at its volume, to 0.003 eV/Å, and found its force constants by perturbation theory, at 500 eV and Γ. They were interpolated to 4×4×4 wavevectors, with the long-ranged forces of the Born charges. A mode's diffusivity sums its couplings to the others by the heat flux, and we gave that sum's delta function a Gaussian's standard deviation of 1.1 meV, which is four spacings of the lower half of the modes. The modes have Bose–Einstein statistics, and the structure is frozen at every temperature. Anharmonicity, the long free paths of sound waves, any electrons' heat and a film's interfaces are left out.", "known_error": "It usually reads low, and it failed its check on films. For about 55 bulk oxide glasses at room temperature, it gave a median 0.8 of the measured value, and 0.65 to 1.1 for eight in ten. About a quarter of those were measured as diffusivities, which we multiplied by our own heat capacities. For 19 oxide and nitride films the median was 0.8 too, but that range was 0.5 to 1.6, and it predicted the changes between one laboratory's films no better than assuming none. In–Zn and In–Ga–Zn oxides read 0.45 to 0.75, and no oxide of Hf or Zr could be checked. Other temperatures are nearly unchecked, and the cold values can be much lower still, as Si₃N₄'s was at 100 K.", "cautions": ["Some of these results are doubtful; see the notes after them."], "at_300_k_w_per_m_k": 0.873, "along_x_y_and_z_at_300_k_w_per_m_k": [0.914, 0.865, 0.84], "by_temperature_w_per_m_k": {"100 K": 0.4, "150 K": 0.582, "200 K": 0.714, "250 K": 0.807, "300 K": 0.873, "400 K": 0.954, "500 K": 0.998, "600 K": 1.02}, "notes_on_the_results": {"cautions": ["In this cell, some interpolated modes away from Γ are imaginary, and are left out."]}}, "dielectric_response": {"method": "Perturbation theory in r²SCAN+rVV10 by our DFT code, on a shifted 2×2×2 mesh, with the ions' part from the harmonic modes at Γ. One soft mode can dominate that part in a cell.", "known_error": "These weren't themselves checked against measurements. In 356 oxide cells both constants were a median 2% above those of a method in VASP, whose static constant erred by about 25% against measured oxides. That one was 1.6 to 1.8 times too high for five of nine films with much La or Zr, and only 0.4 to 0.6 of the four highest measured constants, those of Nb₂O₅, SrTa₂O₆, LaLuO₃ and a bismuth borate.", "electronic_dielectric_constant": 4.95, "static_dielectric_constant": 25.8, "mean_born_charges_e": {"Bi": 4.42, "Hf": 4.81, "O": -2.63, "Ti": 4.86, "Zr": 5.3}}, "notes_on_the_results": {"remarks": ["2 of the 6 melts showed Bragg peaks at first, and ended amorphous only when cooled again, faster."]}, "run_times": ["r²SCAN+rVV10 relaxation, perturbation theory with a field and Allen–Feldman sums in our DFT code (99 atoms): 556 s on 16 vCPUs (AMD EPYC)."]}